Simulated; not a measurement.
{"formula": "CaPd4Si2", "space_group": "P4_2/mnm", "property": "orbital make-up of the electronic states", "method": {"name": "r²SCAN, with Löwdin's projections of the states", "program": "our DFT code", "known_error": "In our tests on 61 crystals, our DFT code and VASP agreed within 0.05 eV on a centre and 1 point on a share nine times in ten, but another choice of orbitals often changes a share by 10 to 60% of itself, and typically moves a centre by 0.1 eV, or by 0.3 for an early metal's d and 0.7 for a metal's p."}, "notes": ["Our DFT code projects the states on free atoms' orbitals, made orthogonal by Löwdin's method, and our own script averages over energy, so counts and shares are approximate.", "A shell's centre is the mean energy of the middle 80% of its filled states, over all its element's atoms, and its marks are the means around their 10% and 90% points. Its count includes its share of the bonds, so a formally empty shell has one too.", "Energies are from the Fermi level, and states are counted down to −12 eV, or −17 for Si 3p. A shell may have gaps between its marks, so its centre is a mean and needn't be a level. Weight in a distant band can pull a mark far out, and the centre too.", "Densities of states are of both spins, and are converged to about 5%, except beside narrow peaks and in dips. Those at the Fermi level are averaged over about 0.1 eV, so beside a steep edge they take in its tail.", "The rest of the states lies in shells that aren't named, such as most elements' outer s, or in no orbital, as between the atoms. Most metals' empty p shells aren't projected on, so their neighbours' counts and shares take in part of that weight.", "The empty d shell of Ca is projected on for the shares, and not for the counts.", "The d shell of Ca is wide enough to take in part of the neighbours' states, so its weight at the Fermi level can be too high."], "values": {"filled_shells": {"Pd 4d": {"electrons_per_atom": 9.3, "centre_eV": -3.58, "lower_mark_eV": -5.5, "upper_mark_eV": -1.8}, "Si 3p": {"electrons_per_atom": 2.9, "centre_eV": -3.84, "lower_mark_eV": -5.9, "upper_mark_eV": -0.6}}, "states_at_the_fermi_level_per_eV_per_atom": 0.51, "mean_states_per_eV_per_atom_in_ranges_from_the_fermi_level": {"−1.5 to 0 eV": 0.41, "−0.3 to 0 eV": 0.38, "0 to 0.3 eV": 0.45, "0 to 1.5 eV": 0.42}, "shares_at_the_fermi_level_percent": {"Pd 4d": 36, "Si 3p": 36, "Ca 3d": 11, "the rest": 17}, "states_at_the_fermi_level_per_eV_per_atom_of_its_element": {"Ca 3d": 0.39, "Pd 4d": 0.32, "Si 3p": 0.64}}, "structure": {"cell": {"a": 7.831, "c": 3.728}, "sites": [["Ca", "2a", 0, 0, 0], ["Pd", "8i", 0.1774, 0.5741, 0], ["Si", "4f", 0.2707, 0.2707, 0]], "relaxed_in": "r²SCAN", "starting_structure": "a calculated one from the Alexandria database"}, "ground_state": {"method": "r²SCAN", "program": "our DFT code", "energy_above_hull_meV_per_atom": 21, "magnetic_order": "none"}, "notes_on_the_results": {"notes": ["Within 1.5 eV of the Fermi level the density of states, per eV and atom and averaged over about 0.1 eV, is highest (0.55) at −1.40 eV. Within 1.5 eV of the Fermi level it is lowest (0.30) at −0.25 eV."]}, "run_times": {"this_property": ["Our DFT code, r²SCAN single point with density of states, 2 runs (14 atoms, 250 k-points, 1,458-point k-mesh for the density of states): 24 to 28 s each on 16 vCPUs (AMD EPYC).", "Of these, the runs added for the analysis of the shells (methods run: r²SCAN) used 6.4 vCPU-minutes.", "Of these, the runs added for the analysis of the Fermi level (methods run: r²SCAN) used 7.5 vCPU-minutes.", "A calculation may also rest on runs that weren't added for it."]}}